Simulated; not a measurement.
{"formula": "AgSe5", "space_group": "Cc", "property": "band gap", "method": {"name": "HSE06, without phonons or spin–orbit coupling", "program": "dft", "known_error": "In our tests HSE06 closed several narrow gaps, of up to 0.3 eV, and an optical one of 0.75 eV. A zero can also be false where the real crystal has a lower symmetry."}, "notes": ["The calculation keeps the crystal's symmetry, so it could miss a gap that needs orbitals or charges to order, or atoms to pair."], "structure": {"cell": {"a": 6.016, "b": 17.18, "c": 6.482, "beta": 95.77}, "sites": [["Ag", "4a", 0, 0.0188, 0], ["Se", "4a", 0.1634, 0.1973, 0.3678], ["Se", "4a", 0.2121, 0.4464, 0.7539], ["Se", "4a", 0.2618, 0.1326, 0.9354], ["Se", "4a", 0.3105, 0.0947, 0.5943], ["Se", "4a", 0.277, 0.3167, 0.8618]], "relaxed_in": "r²SCAN+rVV10", "starting_structure": "a calculated one from the Alexandria database"}, "values": {"band_gap_eV": 0.0}, "ground_state": {"method": "r²SCAN+rVV10", "program": "dft", "energy_above_hull_meV_per_atom": 138, "band_gap_eV": 0.0, "magnetic_order": "none"}, "run_times": {"this_property": ["HSE06 single point with band energies (12 atoms, 60 k-points, bands at 7 k-points): 71 s on 16 vCPUs (AMD EPYC).", "HSE06 single point (12 atoms, 60 k-points): 43 s on 16 vCPUs (AMD EPYC).", "Together these used 30 vCPU-minutes."]}}